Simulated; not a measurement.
{"formula": "Sc2Te3", "space_group": "P-31c", "property": "infrared spectrum", "method": {"name": "r²SCAN+rVV10, from the harmonic vibrations at Γ and the Born charges, with the response to a field in r²SCAN", "program": "dft", "known_error": "In our tests of r²SCAN on 200 measured infrared and Raman lines of 41 crystals, half of the frequencies were within 1.6% and nine in ten within 7%, soft ones worst, but no intensity was compared with a measurement."}, "notes": ["By symmetry, the optical modes are 4A1g + 9Eg, seen in Raman spectra alone; 5A2u + 10Eu, seen in infrared spectra alone; and 5A1u + 5A2g, seen in neither.", "Only a few kinds of bond are examined in naming a mode's motion, so it may also stretch others.", "The lines are at their harmonic, transverse frequencies. Stability away from Γ wasn't calculated. Intensities are areas, averaged over directions and for a mole of the formula as it's written. A relative one has the largest as 100, and is null where symmetry forbids the line. Brackets give the direction of the field that is absorbed. Only the main shares of the kinetic energy are given.", "The remaining notes are on the crystal's structure and ground state.", "The ground state's band edges weren't searched for again with spin–orbit coupling, so its gap with that may be too wide. The ground state's two gaps alone don't show whether spin–orbit coupling has inverted the bands.", "With spin–orbit coupling a gap in r²SCAN+rVV10 is usually too narrow, unless the bands are inverted, so it needn't be nearer the real one than the gap without."], "caution": "Some of these results are doubtful; see the notes after them.", "values": {"infrared_active_lines": 15, "strongest_line_cm-1": 187, "its_intensity_km_per_mol": 1058, "total_intensity_km_per_mol": 2993, "highest_polar_longitudinal_frequency_cm-1": 281, "lines": [{"frequency_cm-1": 40, "symmetry": "Eu (⊥ c)", "relative_intensity": 0, "raman_active": false, "kinetic_energy": "Te 84%, Sc 16%"}, {"frequency_cm-1": 65, "symmetry": "A1u", "relative_intensity": null, "raman_active": false, "kinetic_energy": "Te 89%"}, {"frequency_cm-1": 73, "symmetry": "A2u (∥ c)", "relative_intensity": 0, "raman_active": false, "kinetic_energy": "Te 85%"}, {"frequency_cm-1": 79, "symmetry": "Eg", "relative_intensity": null, "raman_active": true, "kinetic_energy": "Te 77%, Sc 23%"}, {"frequency_cm-1": 79, "symmetry": "A1u", "relative_intensity": null, "raman_active": false, "kinetic_energy": "Te 84%, Sc 16%"}, {"frequency_cm-1": 81, "symmetry": "Eu (⊥ c)", "relative_intensity": 2, "raman_active": false, "kinetic_energy": "Te 78%, Sc 22%"}, {"frequency_cm-1": 82, "symmetry": "Eg", "relative_intensity": null, "raman_active": true, "kinetic_energy": "Te 90%"}, {"frequency_cm-1": 84, "symmetry": "Eg", "relative_intensity": null, "raman_active": true, "kinetic_energy": "Te 95%"}, {"frequency_cm-1": 84, "symmetry": "A2g", "relative_intensity": null, "raman_active": false, "kinetic_energy": "Te 90%"}, {"frequency_cm-1": 87, "symmetry": "A1g", "relative_intensity": null, "raman_active": true, "kinetic_energy": "Te 90%"}, {"frequency_cm-1": 90, "symmetry": "Eu (⊥ c)", "relative_intensity": 0, "raman_active": false, "kinetic_energy": "Te 93%"}, {"frequency_cm-1": 95, "symmetry": "Eu (⊥ c)", "relative_intensity": 0, "raman_active": false, "kinetic_energy": "Te 90%"}, {"frequency_cm-1": 96, "symmetry": "Eg", "relative_intensity": null, "raman_active": true, "kinetic_energy": "Te 97%"}, {"frequency_cm-1": 103, "symmetry": "Eg", "relative_intensity": null, "raman_active": true, "kinetic_energy": "Te 94%"}, {"frequency_cm-1": 113, "symmetry": "A2g", "relative_intensity": null, "raman_active": false, "kinetic_energy": "Te 100%"}, {"frequency_cm-1": 115, "symmetry": "Eu (⊥ c)", "relative_intensity": 0, "raman_active": false, "kinetic_energy": "Te 94%"}, {"frequency_cm-1": 116, "symmetry": "A1g", "relative_intensity": null, "raman_active": true, "kinetic_energy": "Te 100%"}, {"frequency_cm-1": 117, "symmetry": "A2u (∥ c)", "relative_intensity": 5, "raman_active": false, "kinetic_energy": "Te 86%"}, {"frequency_cm-1": 121, "symmetry": "Eg", "relative_intensity": null, "raman_active": true, "kinetic_energy": "Te 98%"}, {"frequency_cm-1": 122, "symmetry": "A2g", "relative_intensity": null, "raman_active": false, "kinetic_energy": "Te 91%"}, {"frequency_cm-1": 137, "symmetry": "A1u", "relative_intensity": null, "raman_active": false, "kinetic_energy": "Te 96%"}, {"frequency_cm-1": 146, "symmetry": "A1g", "relative_intensity": null, "raman_active": true, "kinetic_energy": "Te 94%"}, {"frequency_cm-1": 170, "symmetry": "Eu (⊥ c)", "relative_intensity": 72, "raman_active": false, "kinetic_energy": "Sc 85%", "motion": "stretches Sc–Te"}, {"frequency_cm-1": 174, "symmetry": "Eu (⊥ c)", "relative_intensity": 10, "raman_active": false, "kinetic_energy": "Sc 81%, Te 19%", "motion": "stretches Sc–Te"}, {"frequency_cm-1": 175, "symmetry": "A2u (∥ c)", "relative_intensity": 47, "raman_active": false, "kinetic_energy": "Sc 79%, Te 21%", "motion": "stretches Sc–Te"}, {"frequency_cm-1": 180, "symmetry": "Eg", "relative_intensity": null, "raman_active": true, "kinetic_energy": "Sc 72%, Te 28%", "motion": "stretches Sc–Te"}, {"frequency_cm-1": 185, "symmetry": "A2g", "relative_intensity": null, "raman_active": false, "kinetic_energy": "Sc 91%", "motion": "stretches Sc–Te"}, {"frequency_cm-1": 187, "symmetry": "A1u", "relative_intensity": null, "raman_active": false, "kinetic_energy": "Sc 83%, Te 17%", "motion": "stretches Sc–Te"}, {"frequency_cm-1": 187, "symmetry": "Eu (⊥ c)", "relative_intensity": 100, "raman_active": false, "kinetic_energy": "Sc 70%, Te 30%", "motion": "stretches Sc–Te"}, {"frequency_cm-1": 193, "symmetry": "A2u (∥ c)", "relative_intensity": 41, "raman_active": false, "kinetic_energy": "Sc 79%, Te 21%", "motion": "stretches Sc–Te"}, {"frequency_cm-1": 197, "symmetry": "A1g", "relative_intensity": null, "raman_active": true, "kinetic_energy": "Sc 84%, Te 16%", "motion": "stretches Sc–Te"}, {"frequency_cm-1": 209, "symmetry": "Eg", "relative_intensity": null, "raman_active": true, "kinetic_energy": "Sc 87%", "motion": "stretches Sc–Te"}, {"frequency_cm-1": 209, "symmetry": "Eu (⊥ c)", "relative_intensity": 2, "raman_active": false, "kinetic_energy": "Sc 88%", "motion": "stretches Sc–Te"}, {"frequency_cm-1": 219, "symmetry": "Eu (⊥ c)", "relative_intensity": 5, "raman_active": false, "kinetic_energy": "Sc 94%", "motion": "stretches Sc–Te"}, {"frequency_cm-1": 223, "symmetry": "Eg", "relative_intensity": null, "raman_active": true, "kinetic_energy": "Sc 92%", "motion": "stretches Sc–Te"}, {"frequency_cm-1": 259, "symmetry": "A2g", "relative_intensity": null, "raman_active": false, "kinetic_energy": "Sc 90%", "motion": "stretches Sc–Te"}, {"frequency_cm-1": 272, "symmetry": "A1u", "relative_intensity": null, "raman_active": false, "kinetic_energy": "Sc 85%", "motion": "stretches Sc–Te"}, {"frequency_cm-1": 281, "symmetry": "A2u (∥ c)", "relative_intensity": 0, "raman_active": false, "kinetic_energy": "Sc 95%", "motion": "stretches Sc–Te"}]}, "structure": {"cell": {"a": 7.139, "c": 13.571}, "sites": [["Sc", "2b", 0, 0, 0], ["Sc", "2c", "1/3", "2/3", 0.25], ["Sc", "4f", "1/3", "2/3", 0.5077], ["Te", "12i", 0.0058, 0.3346, 0.1251]], "relaxed_in": "r²SCAN+rVV10", "starting_structure": "a calculated one from the Open Quantum Materials Database"}, "ground_state": {"method": "r²SCAN+rVV10", "program": "dft", "energy_above_hull_meV_per_atom": 0, "magnetic_order": "none"}, "notes_on_the_results": {"notes": ["The Born charges, as means over directions and each element's atoms, are 4.09 for Sc and −2.73 for Te. A line's dipole needn't follow from the mean Born charges, since their principal values run from 2.48 to 7.42 for Sc and from −4.04 to −1.63 for Te.", "Spin–orbit coupling more than halves the gap in r²SCAN+rVV10, so these values, which leave it out, may be far off.", "The remaining notes are on the crystal's structure and ground state.", "In r²SCAN+rVV10, a gap as narrow as this crystal's is often half the real one, or less."]}, "run_times": {"this_property": ["r²SCAN+rVV10 finite-difference Γ-point phonons with their ground state (20 atoms, 75 k-points): 4.9 min on 16 vCPUs (Intel Xeon).", "r²SCAN DFPT permittivity and Born charges with their ground state (20 atoms, 75 k-points, further k-points of its own for the field's response): 2.5 min on 16 vCPUs (Intel Xeon).", "Together these used 2.0 vCPU-hours."]}}